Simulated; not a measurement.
{"formula": "Ni3(BO3)2", "space_group": "Pnnm", "property": "relaxed structure and ground state", "method": {"name": "r²SCAN+rVV10", "program": "dft", "in_general": "The crystal is relaxed with density functional theory in a plane-wave PAW code, using r²SCAN+rVV10, with spin. That is r²SCAN, a meta-GGA functional, with the nonlocal rVV10 term for dispersion forces. DFT starts from a learned potential's guess (PET-MAD or PET-OMat) where that lies near the starting structure, and from the starting structure too where the guess goes far. A few collinear magnetic orders are tried wherever a moment survives, and the relaxation keeps the starting symmetry unless such an order lowers it. All this is at 0 K, for perfectly ordered crystals, without zero-point energy, spin–orbit coupling or a Hubbard U."}, "values": {"volume_Å3_per_atom": 8.95, "density_g_per_cm3": 4.96, "formation_energy_eV_per_atom": -1.85, "cohesive_energy_eV_per_atom": 5.89, "band_gap_eV": 2.52, "least_direct_gap_eV": 2.6, "magnetic_order": "antiferromagnetic", "net_spin_moment_μB_per_formula_unit": 0.0, "largest_atomic_spin_moment_μB": 1.66}, "structure": {"cell": {"a": 4.44, "b": 5.375, "c": 8.247}, "sites": [["Ni", "2a", 0, 0, 0], ["Ni", "4f", 0, 0.5, 0.1834], ["B", "4g", 0.4577, 0.254, 0], ["O", "4g", 0.2452, 0.6759, 0], ["O", "8h", 0.2018, 0.7017, 0.3587]], "relaxed_in": "r²SCAN+rVV10", "starting_structure": "a measured one from the Crystallography Open Database", "before_relaxation": {"space_group": "Pnnm", "cell": {"a": 4.459, "b": 5.396, "c": 8.297}, "sites": [["Ni", "2a", 0, 0, 0], ["Ni", "4f", 0, 0.5, 0.1843], ["B", "4g", 0.4561, 0.2551, 0], ["O", "4g", 0.2489, 0.6757, 0], ["O", "8h", 0.2012, 0.7011, 0.3601]]}}, "measured": ["Measured at an unlisted temperature: a = 4.459 Å, b = 5.396 Å and c = 8.297 Å (Zeitschrift für Kristallographie 166, 129, 1984; COD 9011451). The relaxed volume is 1.4% smaller. In the measured cell, the relaxed fractional coordinates put every atom within 0.02 Å of its measured place."], "notes_on_the_results": {"notes": ["Relaxed Ni₃(BO₃)₂: space group Pnnm, 22 atoms in the primitive cell, 8.95 Å³ per atom, 4.96 g/cm³", "Neighbours: Ni1 has 6 O (2 at 2.05 and 4 at 2.07 Å) [NiO₆ octahedron, angles 68 to 112°]. Ni2 has 6 O (2 at 2.02, 2 at 2.09 and 2 at 2.11 Å) [NiO₆ octahedron, angles 82 to 104°]. B has 3 O (1 at 1.37 and 2 at 1.39 Å). O1 has 1 B at 1.37 Å and 3 Ni (1 at 2.05 and 2 at 2.09 Å). O2 has 1 B at 1.39 Å and 3 Ni (1 at 2.02, 1 at 2.07 and 1 at 2.11 Å). The shortest Ni–Ni distance is 3.02 Å.", "Formation energy: −1.850 eV per atom, from ferromagnetic fcc Ni (space group Fm-3m), α-rhombohedral B (space group R-3m) and O₂ molecules.", "Magnetism: antiferromagnetic, with no net moment. Spins are parallel out to 3.08 Å, and opposed in half of the Ni1–Ni2 pairs at 3.43 Å and in half of the Ni2–Ni2 pairs at 3.66 Å. The moments within atomic spheres, whose radii are about 0.4 of each atom's shortest bond and so grow with it, are Ni1 ±1.62; Ni2 ±1.66; O1 ±0.09; O2 ±0.11 and ±0.04 μB.", "This is the lowest state found from 25 collinear starts. On the structure relaxed from parallel spins, rougher runs with fewer k-points give the states these energies in meV per Ni, by the share of pairs that are opposed: this order (none of Ni2–Ni2 at 3.03 Å, half of Ni1–Ni2 at 3.43 Å and all of Ni2–Ni2 at 5.22 Å), −9.0; none of Ni2–Ni2 at 3.03 Å, half of Ni1–Ni2 at 3.43 Å and none of Ni2–Ni2 at 5.22 Å, −5.0; all of Ni2–Ni2 at 3.03 Å, half of Ni1–Ni2 at 3.43 Å, all of Ni2–Ni2 at 5.22 Å, none of Ni1–Ni1 at 5.38 Å and none at 5.40 Å, −4.7; parallel, 0. With each relaxed and with the full k-points, this state lies 9.2 meV per Ni below parallel spins. The list leaves out further states, from −4.4 up.", "Band gap (r²SCAN+rVV10): 2.52 eV, indirect. The least direct gap is 2.60 eV. That is in the zone of the magnetic cell, which is twice as large as the crystal's primitive cell and folds its bands."]}, "run_times": {"this_calculation": ["r²SCAN+rVV10 single point, 17 runs (22 atoms): from 22 s (36 k-points, light settings) to 72 s (36 k-points, spin-polarised, light settings) on 4 vCPUs, summing to 14 min.", "r²SCAN+rVV10 single point, 13 runs (spin-polarised): from 10 s (44 atoms, 16 k-points, light settings) to 62 s (44 atoms, 120 k-points) on 16 vCPUs, summing to 5.0 min.", "r²SCAN+rVV10 relaxation, 2 runs (spin-polarised): 78 s (22 atoms, 48 k-points, 6 steps) and 3.6 min (44 atoms, 120 k-points, 4 steps) on 16 vCPUs.", "r²SCAN+rVV10 single point with band energies, 3 runs (44 atoms, 120 k-points, spin-polarised): from 98 s (bands at 17 k-points) to 2.3 min (bands at 66 k-points) on 16 vCPUs (AMD EPYC), summing to 5.9 min.", "Together these used 5.2 vCPU-hours."]}}